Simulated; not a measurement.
{"material": "amorphous Ta₇₆Zr₂₄ oxide", "family": "optical oxide films and glasses", "design": {"base": "Ta", "second": "Zr", "second_percent": 24, "third": null, "third_percent": 0, "fourth": null, "fourth_percent": 0}, "nominal_atomic_percent": {"O": 70.41, "Ta": 22.49, "Zr": 7.1}, "method": "One cell of this glass, which learned potentials quenched from the melt and DFT then relaxed. One cell's values scatter about the glass's. Springs kept the hot anions from pairing. So fast a quench leaves more disorder than a real glass has, and the composition may really crystallise or unmix. VASP then calculated the cells in r²SCAN+rVV10 at one k-point, without spin. A cell counts as relaxed if no force is over 0.15 eV/Å. A learned potential proposes how the ions follow a strain or a field, and directions in which it slides are pinned. That can leave one cell's modulus a fifth too high. The moduli are Voigt's averages, an upper bound. Neighbours are counted within 1.32 times the cation's usual distance to its three nearest anions, and their means are over the cations. The mean bond length averages each kind of bond's median. The formation energy is from the elements' crystals and molecules, whose runs had their own cutoff and k-meshes, with no correction. The electrons' responses are plain r²SCAN's. The spectrum is of independent electrons on a finer mesh, with the empty bands raised by HSE06's shift. Tauc's line is fitted where α is 30,000 to 200,000 per cm, and no gap is given where it ends well below the cells' lowest transitions. The index is at 633 nm, from ε∞ in a finite field, with that spectrum's dispersion.", "check_against_measurements": {"summary": "Against measurements on dense films and bulk glasses of oxides and oxynitrides, this method's mean error, and its root-mean-square error in a change, were: density 1% low and 5% (45 cases); Young's modulus 18% low and 21% (29 cases); index 1% high and 3% (34 cases); dielectric constant κ 3% low and 37% (76 cases); Tauc gap 13% low and 23% (31 cases, and 1 with no value). Over amorphous materials of all sorts, they were 1% high and 2% for 50 bond lengths, and 1% high and 13% for 53 coordination numbers. No formation energy or thermal conductivity was compared.", "properties": {"density": {"bar": "met", "least_change_taken_as_resolved": "12%"}, "Young's modulus": {"bar": "missed, with an error in a change of 21% (23% among films), against a bar of 11% and 64% for predicting no change", "least_change_taken_as_resolved": "26%"}, "refractive index": {"bar": "missed, with an error in a change of 4.1% among films, against a bar of 3.5% and 19% for predicting no change", "least_change_taken_as_resolved": "7%"}, "dielectric constant κ": {"bar": "missed, with an error in a change of 37% (45% among films), against a bar of 15% and 90% for predicting no change", "least_change_taken_as_resolved": "57%"}, "Tauc gap": {"bar": "missed, with an error in a change of 23%, against a bar of 9% and 39% for predicting no change", "least_change_taken_as_resolved": "26%"}, "mean bond length": {"bar": "missed, with an error in a change of 2.7% among films, against a bar of 2% and 22% for predicting no change", "least_change_taken_as_resolved": "4%"}, "mean coordination number": {"bar": "missed, with an error in a change of 13% (15% among films), against a bar of 10% and 69% for predicting no change", "least_change_taken_as_resolved": "17%"}}}, "atoms_in_the_cell": {"O": 69, "Ta": 22, "Zr": 7}, "density_g_per_cm3": 7.321, "youngs_modulus_gpa": 114.799, "mean_coordination": 5.966, "mean_bond_length_angstrom": 2.016, "formation_energy_ev_per_atom": -3.156, "static_dielectric_constant": 23.83, "refractive_index": 2.165, "tauc_gap_ev": 4.46, "bulk_modulus_gpa": 89.6, "shear_modulus_gpa": 44.618, "electronic_dielectric_constant": 4.492, "hse06_gap_between_levels_at_gamma_ev": 4.405, "failures": [], "structure_from_the_learned_potential": {"cubic_cell_side_angstrom": 11.015, "positions_angstrom": {"O": [[6.272, 4.874, 7.939], [5.786, 0.711, 3.868], [6.553, 10.838, 6.44], [6.267, 2.116, 8.336], [0.173, 6.558, 4.49], [6.841, 5.487, 2.575], [10.907, 6.204, 0.038], [5.933, 6.69, 11.014], [8.376, 7.273, 0.906], [3.459, 4.018, 7.94], [10.475, 4.801, 6.127], [10.661, 8.322, 2.547], [1.986, 5.901, 6.599], [4.607, 6.625, 2.464], [3.256, 5.648, 10.323], [8.301, 10.235, 8.519], [9.347, 8.011, 9.738], [1.297, 3.313, 6.247], [5.294, 3.613, 3.477], [9.309, 10.664, 6.051], [3.561, 0.813, 7.154], [7.644, 2.168, 5.854], [6.683, 3.935, 10.99], [7.597, 0.745, 1.125], [3.14, 4.646, 1.76], [9.095, 4.93, 3.983], [0.766, 8.896, 10.975], [1.314, 3.489, 0.026], [9.407, 9.991, 0.7], [9.909, 6.833, 7.656], [2.597, 6.299, 4.125], [4.946, 11.004, 1.353], [6.801, 7.658, 8.334], [8.342, 7.431, 3.825], [2.52, 9.375, 2.604], [2.498, 10.725, 10.067], [5.05, 2.717, 5.991], [2.038, 6.87, 1.477], [0.3, 9.688, 8.201], [7.694, 6.04, 6.111], [8.518, 1.824, 9.608], [8.157, 5.774, 9.884], [0.726, 4.923, 8.72], [9.408, 4.155, 8.607], [3.617, 2.071, 9.626], [2.295, 1.169, 1.159], [1.654, 8.975, 5.247], [1.082, 2.192, 8.658], [5.192, 5.875, 5.094], [3.651, 8.506, 0.001], [9.914, 1.873, 7.046], [6.228, 8.203, 5.611], [2.972, 9.284, 7.767], [0.081, 0.782, 10.484], [7.723, 10.232, 3.593], [6.768, 9.303, 0.124], [0.431, 4.511, 2.617], [9.115, 4.484, 1.253], [7.795, 2.699, 3.26], [4.136, 10.046, 5.079], [10.654, 10.806, 3.823], [5.82, 8.919, 3.033], [10.492, 2.491, 4.251], [1.677, 7.283, 9.005], [4.25, 6.709, 7.782], [1.285, 0.548, 5.926], [9.881, 2.065, 1.467], [9.596, 8.221, 5.768], [2.664, 3.876, 4.336]], "Ta": [[1.919, 1.722, 10.395], [9.451, 3.406, 2.908], [10.171, 8.296, 0.695], [6.295, 2.362, 4.56], [6.013, 10.002, 4.915], [2.675, 10.251, 6.217], [9.372, 0.94, 0.116], [3.956, 4.906, 3.488], [10.099, 5.899, 9.245], [3.857, 6.81, 0.675], [5.963, 6.405, 6.917], [7.293, 7.771, 10.146], [0.073, 3.307, 7.626], [1.724, 9.139, 9.259], [2.762, 5.73, 8.376], [1.291, 5.016, 5.158], [6.602, 10.36, 1.733], [4.387, 2.33, 7.775], [9.399, 6.224, 5.343], [1.297, 5.002, 1.108], [7.547, 5.368, 0.914], [10.617, 0.932, 5.297]], "Zr": [[9.539, 8.977, 7.68], [6.348, 7.082, 3.757], [7.406, 3.693, 9.201], [1.572, 7.926, 3.521], [3.093, 10.377, 1.064], [9.374, 9.264, 4.076], [7.992, 0.934, 7.494]]}}, "structure_relaxed_by_dft": {"cubic_cell_side_angstrom": 10.909, "positions_angstrom": {"O": [[6.156, 4.732, 7.797], [6.047, 0.581, 3.952], [6.513, 10.591, 6.474], [6.089, 1.982, 8.349], [0.152, 6.484, 4.48], [6.706, 5.443, 2.575], [10.762, 6.182, 0.057], [5.794, 6.603, 0.013], [8.241, 7.221, 0.874], [3.33, 3.954, 7.981], [10.291, 4.656, 6.017], [10.623, 8.343, 2.53], [1.805, 5.407, 6.398], [4.574, 6.708, 2.56], [2.861, 5.797, 10.222], [8.85, 10.079, 8.138], [9.269, 7.843, 9.575], [1.114, 2.912, 5.962], [5.255, 3.432, 3.46], [9.084, 0.127, 5.443], [3.395, 0.674, 7.428], [7.472, 2.42, 6.078], [6.576, 3.846, 10.873], [7.317, 0.872, 0.747], [3.311, 4.781, 1.593], [9.02, 5.019, 3.916], [0.716, 8.761, 10.795], [1.268, 3.486, 0.089], [9.246, 9.897, 0.483], [9.669, 6.622, 7.459], [2.505, 6.04, 4.088], [4.877, 10.831, 1.602], [6.562, 7.518, 8.234], [8.373, 7.573, 3.944], [2.521, 9.323, 2.809], [2.472, 10.638, 10.127], [4.826, 2.474, 5.974], [2.027, 6.909, 1.578], [0.986, 9.777, 8.069], [7.458, 6.14, 5.826], [8.441, 1.729, 9.339], [7.985, 5.701, 9.755], [0.63, 4.829, 8.698], [9.272, 4.069, 8.526], [3.597, 2.093, 9.726], [2.196, 1.24, 1.296], [1.785, 8.609, 5.477], [1.118, 2.248, 8.594], [5.063, 5.639, 5.027], [3.521, 8.423, 0.027], [9.854, 1.83, 6.946], [5.732, 8.045, 5.652], [3.4, 8.999, 7.982], [0.076, 0.793, 10.347], [8.092, 10.183, 2.832], [6.622, 9.209, 10.872], [0.548, 4.695, 2.59], [9.008, 4.527, 1.18], [7.794, 2.647, 3.404], [3.84, 10.229, 5.21], [10.868, 10.893, 3.698], [5.967, 8.936, 3.263], [10.679, 2.812, 3.996], [1.223, 7.291, 8.624], [4.032, 6.565, 7.623], [1.181, 0.351, 5.995], [9.643, 2.072, 1.41], [9.766, 8.373, 5.812], [2.637, 3.65, 4.096]], "Ta": [[1.866, 1.714, 10.371], [9.301, 3.507, 2.831], [10.059, 8.221, 0.724], [6.231, 2.306, 4.663], [5.611, 9.874, 5.009], [2.47, 10.0, 6.576], [9.239, 0.935, 0.023], [3.979, 4.822, 3.482], [9.922, 5.823, 9.149], [3.869, 6.668, 0.762], [5.743, 6.281, 6.832], [7.216, 7.682, 9.954], [0.055, 3.268, 7.497], [2.186, 8.856, 9.422], [2.476, 5.619, 8.132], [1.072, 4.638, 4.748], [6.658, 10.311, 1.581], [4.251, 2.236, 7.833], [9.339, 6.328, 5.378], [1.318, 5.117, 0.968], [7.364, 5.319, 0.878], [10.714, 1.204, 5.123]], "Zr": [[10.173, 8.734, 7.754], [6.431, 7.026, 3.88], [7.266, 3.547, 9.046], [1.601, 7.787, 3.6], [3.023, 10.372, 1.276], [9.421, 9.494, 4.038], [7.991, 0.817, 7.307]]}}, "run_times": ["melt and quench on the learned potential PET-MAD-S 1.6 (with VASP's single points, to correct its pressure), 6 runs (98 atoms): 6,289 to 7,630 s each on 4 vCPUs (AMD EPYC, Intel Xeon).", "r²SCAN+rVV10 relaxation in VASP, 6 runs (98 atoms): 571 to 1,982 s each on 16 vCPUs (AMD EPYC).", "r²SCAN response to a field in VASP, 4 runs (98 atoms): 2,167 to 2,618 s each on 16 vCPUs (AMD EPYC).", "r²SCAN+rVV10 force constants in VASP, 4 runs (98 atoms): 397 to 826 s each on 16 vCPUs (AMD EPYC, Intel Xeon).", "r²SCAN+rVV10 elastic constants in VASP, 6 runs (98 atoms): 988 to 1,693 s each on 16 vCPUs (AMD EPYC, Intel Xeon).", "HSE06 levels in VASP, 4 runs (98 atoms): 252 to 297 s each on 16 vCPUs (AMD EPYC).", "r²SCAN optical spectrum in VASP, 4 runs (98 atoms): 672 to 1,250 s each on 16 vCPUs (AMD EPYC, Intel Xeon).", "r²SCAN response to a field in VASP (again, by damped steps, as the Born charges had missed their sum rule) (98 atoms): 3,393 s on 16 vCPUs (AMD EPYC)."]}